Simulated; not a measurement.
{"formula": "SrF2", "space_group": "Fm-3m", "property": "an insulator's onset of absorption, refractive index and limiting solar efficiency", "method": {"name": "an absorption spectrum, starting from the crystal as relaxed in r²SCAN", "program": "dft", "settings": {"gap": "G0W0", "wavelength": 589, "thickness": 500}, "run_in": "r²SCAN", "by_quantity": ["optical gap: r²SCAN with independent particles and G₀W₀'s gap, where absorption reaches 1 per μm; by direct transitions alone, 0.11 eV above the indirect gap", "band gap: G₀W₀ from r²SCAN", "birefringence: r²SCAN with independent particles and G₀W₀'s gap, at 589 nm; in size", "birefringence: r²SCAN with independent particles and G₀W₀'s gap, at long wavelengths; in size", "electronic permittivity: r²SCAN with independent particles and G₀W₀'s gap", "refractive index: r²SCAN with independent particles and G₀W₀'s gap, at 589 nm", "refractive index: r²SCAN with independent particles and G₀W₀'s gap, at long wavelengths"], "in_general": "Direct transitions are summed as independent particles, usually on r²SCAN's bands, and all are moved by one shift, to the chosen method's least direct gap. Excitons, local fields, phonons and spin–orbit coupling are left out. Abbe numbers are typically a quarter too high, and absorption near the edge is often only half the measured. The DFT code gives the shifted dielectric function and the gap's transitions, from few k-points, since it interpolates by k·p theory. Our own scripts work out the absorption, indices, Kane energy and a film's limiting efficiency under NREL's ASTM G173 spectrum.", "caveats": ["A shift to G₀W₀'s gap, with no excitons to draw the absorption back down, tends to make the index and its dispersion too low, most where the gap is wide."]}, "notes": ["A shift to G₀W₀'s gap, with no excitons to draw the absorption back down, tends to make the index and its dispersion too low, most where the gap is wide. Our tests of the index and the Abbe number were with HSE06's gap."], "values": {"photon_energy_at_which_absorption_reaches_1_per_μm_in_eV": "11.2 (by direct transitions alone, 0.11 eV above the indirect gap)", "height_of_the_onset_of_absorption_above_the_band_gap_in_eV": 0.11, "Kane_energy_of_the_transition_across_the_least_direct_gap_in_eV": 6.95, "spread_of_the_onset_of_absorption_between_polarisations_in_eV": 0, "absorption_coefficient_at_589_nm_in_per_μm": 0, "limiting_solar_efficiency_of_a_film_500_nm_thick_in_%": 0, "refractive_index_at_589_nm": 1.42, "refractive_index_at_589_nm_if_that_lies_below_the_direct_gap": 1.42, "long-wave_refractive_index_by_independent_particles": 1.42, "electronic_permittivity_by_independent_particles": 2.01, "birefringence_at_589_nm": 0, "birefringence_at_589_nm_if_that_lies_below_the_direct_gap": 0, "long-wave_birefringence_by_independent_particles": 0, "Abbe_number": 144.4, "band_gap_by_G₀W₀_to_which_the_spectrum_is_moved_in_eV": 11.08}, "structure": {"cell": {"a": 5.791}, "sites": [["Sr", "4a", 0, 0, 0], ["F", "8c", 0.25, 0.25, 0.25]], "relaxed_in": "r²SCAN", "starting_structure": "a measured one from the Crystallography Open Database"}, "notes_on_the_results": {"notes": ["Optical spectrum by independent particles, in the DFT code with r²SCAN, without excitons, local fields, phonons or spin–orbit coupling. Every transition is moved up by 3.49 eV, which makes the least direct gap the same as in G₀W₀ from r²SCAN, 11.20 eV. The band gap in G₀W₀ from r²SCAN is 11.08 eV, and without phonons nothing is absorbed between the two.", "The transition across r²SCAN's least direct gap, at Γ, is allowed: its Kane energy 2|p|²/m is 6.95 eV, as a mean over polarisations. That is summed over the 3 transitions within about 0.03 eV of the lowest.", "Averaged over polarisations, absorption reaches 1 per μm (10⁴ cm⁻¹) at 11.20 eV, which is 0.11 eV above the band gap of 11.08 eV, and 10 per μm at 11.55 eV. At 589 nm (2.10 eV) there is none.", "Up to 18 eV, the mean ε₂ has 5 peaks, of which the lowest in energy and the most prominent are 1.3 at 13.5 eV, 2.1 at 14.3 eV, 3.9 at 15.3 eV and 2.8 at 17.4 eV.", "With the ions held, the mean permittivity is 2.01 in the static limit, for a long-wave index of 1.42. At 589 nm the refractive index is 1.42. The index rises by 0.0029 from 656 to 486 nm, for an Abbe number of 144.4.", "So wide a gap takes little sunlight: a film 500 nm thick would have a limiting efficiency of 0.0%."]}, "run_times": {"this_calculation": ["G₀W₀@r²SCAN quasiparticle energies with their ground state, 6 runs (3 atoms): from 2 s (2×2×2 k-mesh, 122 bands, 100 eV screening cutoff) to 5.2 min (2×2×2 k-mesh, 1,632 bands, 600 eV screening cutoff) on 4 vCPUs (Intel Xeon), summing to 7.0 min.", "r²SCAN single point with independent-particle optics, 2 runs (3 atoms, 7×7×7 k-mesh): 2 s (1 k-point for the optics, 14 empty bands) and 4 s (18 empty bands) on 4 vCPUs (Intel Xeon).", "Together these used 29 vCPU-minutes."]}}